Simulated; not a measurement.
{"title": "SOCl₂ breaking its S–Cl bond, on bare β-Si₃N₄(10-10)", "sort": "an etchant's dissociation", "process": "chemical etching, by neutral molecules or atoms in a vacuum, with no ions, light or solvent", "equation": "the surface + SOCl₂(g) → Cl (on 1 Si) + SOCl (on 1 N), with the surface's N44–Si80 parted", "notation": "A star marks an atom that is bound to the rest of the solid, a dot a dangling bond, and (g) one molecule or atom in the gas.", "surface": "bare β-Si₃N₄(10-10).", "molecules": ["SOCl₂, thionyl chloride"], "series": [{"series": "A molecule breaks one of its bonds on a bare surface (the surface: bare β-Si₃N₄(10-10))", "what_changes": "the etchant", "here": "SOCl₂"}, {"series": "A molecule breaks one of its bonds on a bare surface (the etchant: SOCl₂)", "what_changes": "the surface and its site", "here": "bare β-Si₃N₄(10-10)"}], "method": {"slab": "The slab was cut from the bulk crystal, with six planes of Si. Its lowest layers are held at the bulk's places, and their cut bonds are capped with H. Its top was annealed with the learned potential PET-MAD-S 1.6, and r²SCAN+rVV10 then chose among several forms. For this record DFT relaxed all but the 48 held atoms of the slab's 96 (Si₃₆N₄₈H₁₂), in a periodic cell of 11.56 by 11.56 Å at 98° (1.32 nm²) that is 22.5 Å high. The cell's sides and the held atoms' places were set beforehand, with our DFT code, another plane-wave PAW code.", "dft": "Plane-wave PAW DFT in VASP 6.6.1, with a cutoff of 500 eV, the Γ point alone, Gaussian smearing of 0.01 eV and a dipole correction. Each gas is one molecule in a box, at the same cutoff. The PAW datasets are VASP's Cl_h, H_GW, N_GW_new, O_GW_new, S_h and Si, whose projectors are applied in real space on slabs. Structures were converged on r²SCAN+rVV10's own forces, to 0.03 eV/Å unless a doubt says otherwise, by our optimiser, in which a learned potential only chooses the next point. Each energy is then a single point from a fresh start, with its total moment held at a whole number. Where a closed shell on a slab had orbitals that polarise easily, or a narrow gap, a start with opposed moments was tried too, and a triplet if that won, if the gap was narrow or, in r²SCAN+rVV10, if one atom had filled and empty levels close together. A molecule with a small gap was tried at other total moments. Other methods began from r²SCAN+rVV10's moments, and on a slab kept an open shell's total. The lowest state is given, and that search can miss a lower one. The values in HSE06-D3(BJ), rev-vdW-DF2 and RPBE are such single points on r²SCAN+rVV10's structures, and not those methods' own minima or saddles. RPBE has no dispersion term, so can put a state that dispersion binds, as it does a large adsorbed molecule, far too high. The values on a finer k-mesh are single points on the same structures. Short launches in RPBE start each run, seed its spins, and print the charges of r²SCAN+rVV10's orbitals, which they then hold still. Their energies and forces, of which VASP can warn, aren't used. HSE06's exact exchange is on VASP's coarser grid (PRECFOCK = Fast), which by an estimate puts about 1% of such cases off by 0.02 to 0.05 eV, or over 10% of a small value.", "search": "Paths were searched with the potential PET-MAD (PET-MAD-S 1.6, learned from r²SCAN without spin), with D3(BJ) added. From 4 choices of reacting atoms it relaxed 80 poses with the bonds half made, tried to climb from 16 of them to saddles, and drove the bonds from 10 other starts, and found 10 paths, repeats included. One of the lowest paths was then tried in DFT. A lower path, or another reaction altogether, may exist. Any barrier between the gas and the path's start wasn't searched for in DFT. Beside those counts, a second search from 35 new starts, with another learned potential, offered DFT no further path. The lowest product was sought from poses of the whole gas, and then by 204 relaxations in another learned potential, with the fragments set down at random sites or as in like cases' products. DFT relaxed 3 of the forms that those searches gave. The times that are listed leave out those searches' runs on the potentials.", "zero_point_terms": "They are harmonic, from the vibrations of 12 atoms at and around the reacting bonds, with all the others held. DFT's are from central differences of 0.03 Å, which soften the turning of an X–H, so that a free H₂'s or HF's reads up to about 200i cm⁻¹. "}, "known_errors": ["This sort of step hasn't been checked against measurements. Where 17 saddles from the same search were set against experiments, mostly for small molecules on silicon and metals, r²SCAN+rVV10's energy from the gas was off by 0.38 eV on average (70% of their mean size), and too low in 16. These checks, and any counts of repeated searches, are from calculations in our DFT code, another code. The quickest 26 of 28 steps that were searched afresh in both codes had the same sort of outcome, though in one a search found only a part of the path. Their r²SCAN+rVV10 barriers and other energies differed by a mean 0.018 eV (under 2%), and by at most 0.05 eV but for two reaction energies (0.13 and 0.28 eV), whose searches probably found different products. The other 2 weren't compared.", "In a random 44 steps with a whole barrier, a harder search from another seed moved that by a mean 0.04 eV (3%), and lowered no highest saddle by over 0.05 eV, but in two it found only a barrier 0.3 or 0.5 eV (5 or 48%) higher. Of eight with a partial or stray path, it lowered one by 1.05 eV (75% of those barriers' mean). Of 11 with no barrier, it gave a saddle in one. ", "Energies are electronic ones, extrapolated to no smearing, with no zero-point, thermal or entropy terms and no spin–orbit coupling. They hold for this slab and coverage, and the slab's size wasn't varied for this case."], "doubts": ["Some of these results are doubtful; see the notes after them."], "reacting_bonds": {"mechanism_searched": "One S–Cl bond parts. The halves were drawn towards open atoms of the surface, but are free to end anywhere, or to part further.", "site_and_mechanism": "with Cl drawn to Si and S to N", "bonds_to_break": ["Cl99–S97"], "pairs_that_the_search_drew_together": ["Si79–Cl99", "N64–S97"]}, "outcome": "No barrier was found along this path. DFT followed it downhill to the reacted state. It starts 0.38 eV below the reactants apart, with the gas's nearest atom 3.6 Å from one of the surface's. The lowest product found with no other bond of the gas parted is Cl (on 1 Si) + SOCl (on 2 Si), with the surface's N44–Si80 and N45–Si81 and N47–Si83 parted, which leaves two unpaired electrons on the surface.", "values": [{"quantity": "barrier from the path's start to its end", "definition": "No saddle was found, in r²SCAN+rVV10. The other methods didn't test that.", "eV": {"r²SCAN+rVV10": 0.0}}, {"quantity": "reaction energy", "definition": "The energy of the path's end less that of the reactants apart. It's negative where the step releases energy. The product is the minimum in which this path ends, and may not be the lowest.", "eV": {"r²SCAN+rVV10": -4.11, "HSE06-D3(BJ)": -4.28, "rev-vdW-DF2": -3.81, "RPBE": -2.79, "r²SCAN+rVV10 on a finer k-mesh": -4.09}, "agreement": "The slab's 3 methods with dispersion agree on the sign, and span 0.47 eV, or 11% of r²SCAN+rVV10's value. RPBE, without dispersion, has the same sign as r²SCAN+rVV10.", "zero_point_term_to_add_eV": {"r²SCAN+rVV10": 0.05}}, {"quantity": "reaction energy to the lowest product found", "definition": "The energy of the same bond's splitting, to the lowest product of a separate search over sites and conformers, which a learned potential proposed and DFT relaxed. No path to that product was calculated. This case's series take this value. In it S97 is bonded to O98, Cl100 and Si82; Cl99 is bonded to Si84. The lowest product also has N44–Si80 parted, which its energy includes.", "eV": {"r²SCAN+rVV10": -5.9, "HSE06-D3(BJ)": -5.61, "rev-vdW-DF2": -5.53, "RPBE": -4.83, "r²SCAN+rVV10 on a finer k-mesh": -5.87}, "agreement": "The slab's 3 methods with dispersion agree on the sign, and span 0.37 eV, or 6% of r²SCAN+rVV10's value. RPBE, without dispersion, has the same sign as r²SCAN+rVV10."}], "states": {"about": "All of these are r²SCAN+rVV10's, unless a key names another method. An atom's number is its place in the cell, and a bonded neighbour is any atom within about 1.3 times the sum of the covalent radii, which at a saddle can be a mere contact. Energies count from the surface before the step, with any arriving gas far away. A slab's gap and edges are those of the whole thin slab at its k-points, surface states and underside included, so they aren't the material's own. Where a molecule has no bound empty level, its LUMO is a state of its box. The dipole is the whole cell's, and is positive where its positive end is on top. Bader's charges are from VASP's smooth valence density, in basins that critic2 found, and in tests lay up to 0.23 e from those of our DFT code (about 6% of Si's, and 10% of H's). ", "in_order": [{"state": "the surface before the step", "is": "a minimum", "bonded_neighbours_Å": {"N64": "Si81 1.68, Si58 1.78, Si56 1.78", "Si79": "N65 1.63, N69 1.65, N67 1.65"}, "bader_charges_e": {"N64": -2.3, "Si79": 2.99}, "gap_eV": {"r²SCAN+rVV10": 1.86, "HSE06-D3(BJ)": 2.73}, "band_edges_from_the_vacuum_eV": {"r²SCAN+rVV10": {"highest_filled": -5.13, "lowest_empty": -3.27}, "HSE06-D3(BJ)": {"highest_filled": -5.69, "lowest_empty": -2.96}}, "dipole_e_Å": -0.93}, {"state": "the arriving gas", "is": "a molecule of SOCl₂", "lengths_Å": {"Cl99–S97": 2.09}, "bonded_neighbours_Å": {"S97": "O98 1.43, Cl100 2.09, Cl99 2.09", "Cl99": "S97 2.09"}, "bader_charges_e": {"S97": 1.7, "Cl99": -0.27}, "homo_lumo_gap_eV": {"r²SCAN+rVV10": 4.42, "HSE06-D3(BJ)": 5.37}}, {"state": "the path's start", "is": "no minimum, but the point from which DFT's free relaxation began, as the potential's search placed it", "energy_eV": -0.38, "lengths_Å": {"Cl99–S97": 2.13, "Si79–Cl99": 3.63, "N64–S97": 4.05}}, {"state": "the path's end", "is": "a minimum", "energy_eV": -4.11, "lengths_Å": {"Cl99–S97": 5.24, "Si79–Cl99": 2.03, "N64–S97": 3.26}, "bonded_neighbours_Å": {"N64": "Si81 1.69, Si56 1.74, Si58 1.79", "Si79": "N65 1.70, N69 1.71, N67 1.74, Cl99 2.03", "S97": "O98 1.45, N74 1.73, Cl100 2.18", "Cl99": "Si79 2.03"}, "bader_charges_e": {"N64": -2.3, "Si79": 3.08, "S97": 1.87, "Cl99": -0.76, "sum over the atoms from the gas": -0.49}, "gap_eV": {"r²SCAN+rVV10": 1.94, "HSE06-D3(BJ)": 2.82}, "dipole_e_Å": -1.18, "other_bonds_since_the_reactants": "N74–S97 formed, and N44–Si80 parted"}]}, "structures": {"about": "Positions in Å of the reacting groups and the atoms that hold them, with the vacuum along +z. The minima and saddles are r²SCAN+rVV10's. The slab is periodic in its plane, so two bonded atoms may be printed a cell apart.", "the path's start": "Si56 8.02 10.28 11.65; Si58 10.19 8.39 11.65; N64 9.78 10.11 11.87; N65 11.91 8.13 12.01; N67 14.58 9.01 12.36; N69 12.43 10.89 12.35; N74 7.08 9.19 12.39; Si79 12.96 9.33 12.35; Si81 10.89 11.37 11.82; S97 9.63 9.77 15.90; O98 9.24 9.18 17.15; Cl99 11.74 9.59 15.76; Cl100 9.55 11.86 16.15", "the path's end": "Si56 8.06 10.31 11.63; Si58 10.23 8.37 11.66; N64 9.75 10.07 11.90; N65 11.89 8.11 12.05; N67 14.53 8.95 12.31; N69 12.41 10.81 12.32; N74 7.09 9.10 12.38; Si79 12.89 9.25 12.82; Si81 10.90 11.31 11.85; S97 7.68 8.57 13.92; O98 6.91 7.42 14.33; Cl99 12.81 9.05 14.84; Cl100 6.85 10.22 15.09"}, "notes_on_the_results": {"doubts": ["This is the cleaved face, on which half of the threefold Si atoms have sunk towards a fourth N. It has states in the gap.", "By the path's end, N44–Si80 parted too. The search didn't ask for that, and the energies include it."]}, "run_times": ["search for the step's paths with the learned potential PET-MAD and D3(BJ) (100 atoms): 1,478 s on 16 vCPUs (AMD EPYC).", "starts for a second search with the learned potential PET-MAD and D3(BJ) (100 atoms): 387 s on 8 vCPUs (AMD EPYC).", "searches for saddles and their ends with a learned potential, and not DFT (100 atoms): 150 s on one shared H100.", "r²SCAN+rVV10 relaxation in VASP, with the learned potential PET-MAD choosing the steps, 5 runs (96 to 100 atoms): 157 to 470 s each on 32 vCPUs (AMD EPYC, Intel Xeon).", "r²SCAN+rVV10 single point in VASP, after a rough start in RPBE, 10 runs (96 to 100 atoms): 196 to 2,143 s each on 32 vCPUs (AMD EPYC, Intel Xeon).", "r²SCAN+rVV10 relaxation of a molecule in VASP, with the learned potential PET-MAD choosing the steps (4 atoms): 264 s on 8 vCPUs (Intel Xeon).", "r²SCAN+rVV10 single point of a molecule in VASP, after a rough start in RPBE, 2 runs (4 atoms): 44 to 111 s each on 8 vCPUs (AMD EPYC).", "r²SCAN+rVV10 search for saddles and their ends in VASP, with the learned potential PET-MAD choosing the steps (100 atoms): 2,267 s on 32 vCPUs (AMD EPYC).", "rev-vdW-DF2 single point in VASP, after a rough start in RPBE, 3 runs (96 to 100 atoms): 176 to 442 s each on 16 vCPUs (AMD EPYC, Intel Xeon).", "RPBE single point in VASP, after a rough start in RPBE, 3 runs (96 to 100 atoms): 97 to 343 s each on 16 vCPUs (AMD EPYC, Intel Xeon).", "HSE06-D3(BJ) single point in VASP, after a rough start in RPBE, 3 runs (96 to 100 atoms): 237 to 614 s each on 32 vCPUs (AMD EPYC, Intel Xeon).", "rev-vdW-DF2 single point of a molecule in VASP, after a rough start in RPBE (4 atoms): 52 s on 8 vCPUs (AMD EPYC).", "RPBE single point of a molecule in VASP, after a rough start in RPBE (4 atoms): 28 s on 8 vCPUs (AMD EPYC).", "HSE06-D3(BJ) single point of a molecule in VASP, after a rough start in RPBE (4 atoms): 40 s on 8 vCPUs (AMD EPYC).", "r²SCAN+rVV10 force constants by finite differences in VASP, 2 runs (96 to 100 atoms): 2,397 to 3,452 s each on 32 vCPUs (AMD EPYC, Intel Xeon).", "r²SCAN+rVV10 force constants by finite differences in VASP (4 atoms): 886 s on 8 vCPUs (AMD EPYC)."]}